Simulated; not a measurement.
{"formula": "Mo2Rh9Ir", "space_group": "P-1", "property": "relaxed structure and formation energy", "method": {"name": "r²SCAN", "program": "dft", "known_error": "On alloys and other crystals with few anions or none in our tests, it missed measured formation enthalpies by 0.05 eV per atom and volumes by 1.5% on average. Its competing phases and elements may have used any of our builds. Put on one zero, their energies agreed within 0.13 meV per atom in nine of ten, but about one magnetic run in fifty ended in another state."}, "notes": ["A learned potential took the relaxation's first steps, and DFT finished it. No distortion of lower symmetry was looked for, except any that an order of spins or orbitals brings, so the crystal may be unstable against one.", "The values with spin–orbit coupling rest on a further run, with no atom moved. All the others leave it out.", "The hull is built from a list of measured and predicted phases of these elements, in the same method. Most of those were relaxed by a learned potential and then loosely by DFT, which in a few left the potential's cell as it was.", "In our tests the cohesive energies of 22 transition metals missed by 0.4 eV per atom on average, and a compound carries its elements' errors in proportion.", "The states at the Fermi level are averaged over about 0.1 eV.", "A label such as Rh1 counts that element's sites, in the structure's order.", "The formation energy is relative to bcc Mo, fcc Rh and fcc Ir.", "Our list of phases has no other structure of this formula, so none was compared."], "values": {"formation_energy_eV_per_atom": -0.115, "energy_above_hull_meV_per_atom": 86, "cohesive_energy_eV_per_atom": 5.73, "band_gap_eV": 0.0, "states_at_fermi_level_per_eV_per_atom": 0.96, "unenhanced_sommerfeld_coefficient_mJ_per_K2_per_mol_of_atoms": 2.25, "density_g_per_cm3": 12.92, "volume_Å3_per_atom": 14.04, "magnetic_order": "none", "formation_energy_with_spin_orbit_eV_per_atom": -0.116, "band_gap_with_spin_orbit_eV": 0.0, "states_at_fermi_level_with_spin_orbit_per_eV_per_atom": 0.96, "dimensions_of_bonding": 3, "is_polar": false, "nearest_neighbours_Å": {"Mo–Rh": 2.63, "Rh–Rh": 2.66, "Rh–Ir": 2.67}, "neighbours": {"Mo": "9 Rh at 2.63 to 2.71 Å, 1 Ir at 2.68 Å and 2 Mo at 2.78 Å [cuboctahedron]", "Rh1": "2 Mo at 2.67 Å and 10 Rh (2 at 2.68, 6 at 2.71 and 2 at 2.75 Å) [cuboctahedron]", "Rh2": "8 Rh at 2.66 to 2.79 Å, 2 Mo at 2.68 and 2.71 Å and 2 Ir at 2.71 and 2.73 Å [cuboctahedron]", "Rh3": "1 Mo at 2.63 Å, 1 Ir at 2.70 Å and 10 Rh at 2.70 to 2.79 Å [cuboctahedron]", "Rh4": "3 Mo (1 at 2.63, 1 at 2.64 and 1 at 2.71 Å), 8 Rh at 2.67 to 2.79 Å and 1 Ir at 2.70 Å [cuboctahedron]", "Rh5": "9 Rh at 2.66 to 2.79 Å, 2 Mo at 2.66 and 2.71 Å and 1 Ir at 2.67 Å [cuboctahedron]", "Ir": "10 Rh at 2.67 to 2.73 Å and 2 Mo at 2.68 Å [cuboctahedron]"}, "lowest_mixture_of_other_formulas": [{"formula": "MoRh8", "space_group": "I4/mmm", "share_of_atoms": 0.6, "formation_energy_eV_per_atom": -0.137, "structure_is_from": "OQMD"}, {"formula": "MoRh2Ir", "space_group": "Ama2", "share_of_atoms": 0.267, "formation_energy_eV_per_atom": -0.305, "structure_is_from": "OQMD"}, {"formula": "Mo2Rh5Ir", "space_group": "Amm2", "share_of_atoms": 0.133, "formation_energy_eV_per_atom": -0.284, "structure_is_from": "OQMD"}], "energy_above_that_mixture_meV_per_atom": 86}, "structure": {"cell": {"a": 4.684, "b": 6.054, "c": 6.058, "alpha": 84.29, "beta": 82.81, "gamma": 82.73}, "sites": [["Mo", "2i", 0.2498, 0.5929, 0.9085], ["Rh", "1a", 0, 0, 0], ["Rh", "2i", 0.0011, 0.3327, 0.6734], ["Rh", "2i", 0.2494, 0.9152, 0.5834], ["Rh", "2i", 0.2512, 0.2587, 0.2413], ["Rh", "2i", 0.4963, 0.825, 0.1687], ["Ir", "1h", 0.5, 0.5, 0.5]], "relaxed_in": "r²SCAN", "before_relaxation": {"source": "a calculated one from the Alexandria database", "space_group": "P-1", "cell": {"a": 4.731, "b": 6.112, "c": 6.115, "alpha": 84.33, "beta": 82.77, "gamma": 82.73}, "sites": [["Mo", "2i", 0.2499, 0.5924, 0.9083], ["Rh", "1a", 0, 0, 0], ["Rh", "2i", 0.0011, 0.3328, 0.6729], ["Rh", "2i", 0.2497, 0.9148, 0.5836], ["Rh", "2i", 0.2512, 0.2589, 0.2413], ["Rh", "2i", 0.4969, 0.8251, 0.1686], ["Ir", "1h", 0.5, 0.5, 0.5]]}}, "notes_on_the_results": {"notes": ["No lower state came from starting with parallel or opposed spins."]}, "run_times": {"relaxation_and_ground_state": ["The learned potential PET-MAD, first guess at the structure, which DFT may not use (12 atoms): 12 s on 4 vCPUs (AMD EPYC).", "r²SCAN single point (12 atoms, 60 k-points, spin-polarised): 39 s on 4 vCPUs (Intel Xeon).", "r²SCAN single point, 23 runs (12 atoms): from 14 s (200 k-points, light settings) to 48 s (200 k-points, spin-polarised, light settings) on 16 vCPUs (Intel Xeon), summing to 9.2 min.", "r²SCAN relaxation (12 atoms, 240 k-points, 5 steps): 33 s on 16 vCPUs (Intel Xeon).", "r²SCAN single point with band energies (12 atoms, 300 k-points, bands at 664 k-points): 43 s on 16 vCPUs (Intel Xeon).", "r²SCAN single point with density of states (12 atoms, 108 k-points, 864-point k-mesh for the density of states): 11 s on 16 vCPUs (Intel Xeon).", "r²SCAN+SOC single point with density of states (12 atoms, 108 k-points, 864-point k-mesh for the density of states): 2.0 min on 16 vCPUs (Intel Xeon).", "Together these used 3.4 vCPU-hours."]}}